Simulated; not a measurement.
{"formula": "RbK3F4", "space_group": "Cmmm", "property": "orbital make-up of the electronic states", "method": {"name": "r²SCAN, with Löwdin's projections of the states", "program": "our DFT code", "known_error": "In our tests on 61 crystals, our DFT code and VASP agreed within 0.05 eV on a centre and 1 point on a share nine times in ten, but another choice of orbitals often changes a share by 10 to 60% of itself, and typically moves a centre by 0.1 eV, or by 0.3 for an early metal's d and 0.7 for a metal's p."}, "notes": ["Our DFT code projects the states on free atoms' orbitals, made orthogonal by Löwdin's method, and our own script averages over energy, so counts and shares are approximate.", "A shell's centre is the mean energy of the middle 80% of its filled states, over all its element's atoms, and its marks are the means around their 10% and 90% points. Its count includes its share of the bonds, so a formally empty shell has one too.", "What a shell has below the lowest energy that is counted, as in the 2s bands of N, O and F, is left out, so its count can be short.", "Energies are from the valence-band top, and states are counted down to −12 eV, or −17 for Rb 4p and K 3p. A shell may have gaps between its marks, so its centre is a mean and needn't be a level. Weight in a distant band can pull a mark far out, and the centre too.", "The shares of the highest filled and the lowest empty state are means over any states that are degenerate with them. Those within 0.3 eV can differ, since a flatter band nearby can outweigh that state.", "These states are calculated without spin–orbit coupling, which would split Rb 4p.", "The remaining notes are on the crystal's structure and ground state.", "The gap of a halide in r²SCAN is typically 25 to 35% too narrow, by our tests."], "caution": "Some of these results are doubtful; see the notes after them.", "structure": {"cell": {"a": 7.645, "b": 10.805, "c": 3.817}, "sites": [["Rb", "2a", 0, 0, 0], ["K", "2b", 0.5, 0, 0], ["K", "4f", 0.25, 0.25, 0.5], ["F", "4h", 0.2601, 0, 0.5], ["F", "4i", 0, 0.2548, 0]], "relaxed_in": "r²SCAN", "starting_structure": "a calculated one from the Alexandria database"}, "values": {"filled_shells": {"Rb 4p": {"electrons_per_atom": 6.0, "centre_eV": -7.16, "lower_mark_eV": -7.3, "upper_mark_eV": -7.0}, "K 3p": {"electrons_per_atom": 6.0, "centre_eV": -9.82, "lower_mark_eV": -10.0, "upper_mark_eV": -9.5}, "F 2p": {"electrons_per_atom": 5.8, "centre_eV": -0.31, "lower_mark_eV": -0.6, "upper_mark_eV": -0.1}}, "shares_within_0.3_eV_of_the_valence_band_top_percent": {"F 2p": 97, "the rest": 3}, "shares_within_0.3_eV_of_the_conduction_band_bottom_percent": {"F 2p": 1, "the rest": 99}, "shares_of_the_highest_filled_state_percent": {"F 2p": 96, "the rest": 4}, "shares_of_the_lowest_empty_state_percent": {"the rest": 100}}, "ground_state": {"method": "r²SCAN", "program": "our DFT code", "energy_above_hull_meV_per_atom": 7, "magnetic_order": "none"}, "notes_on_the_results": {"notes": ["The highest energy at which Rb 4p holds most of the states is −6.88 eV, and the next band begins 6.05 eV above that. The highest energy at which K 3p holds most of the states is −9.43 eV, and the next band begins 1.95 eV above that.", "The rest of the states lies in shells that aren't named, such as most elements' outer s, or in no orbital, as between the atoms. At the conduction-band bottom it is so large that the named shells are a poor description. Most metals' empty p shells aren't projected on, so their neighbours' counts and shares take in part of that weight."]}, "run_times": {"this_property": ["Our DFT code, r²SCAN single point with density of states (8 atoms, 112 k-points, 1,215-point k-mesh for the density of states): 9 s on 16 vCPUs (Intel Xeon)."]}}